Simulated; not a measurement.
{"formula": "Y4InSnO", "space_group": "Cmcm", "property": "relaxed structure and formation energy", "method": {"name": "r²SCAN", "program": "dft", "known_error": "On alloys and other crystals with few anions or none in our tests, it missed measured formation enthalpies by 0.05 eV per atom and volumes by 1.5% on average. Its competing phases and elements may have used any of our builds. Put on one zero, their energies agreed within 0.13 meV per atom in nine of ten, but about one magnetic run in fifty ended in another state."}, "notes": ["The values with spin–orbit coupling rest on a further run, with no atom moved and the spins started along c. All the others leave it out.", "The hull is built from a list of measured and predicted phases of these elements, in the same method. Most of those were relaxed by a learned potential and then loosely by DFT, which in a few left the potential's cell as it was.", "In our tests the cohesive energies of 22 transition metals missed by 0.4 eV per atom on average, and a compound carries its elements' errors in proportion.", "The states at the Fermi level are averaged over about 0.1 eV.", "A label such as Y1 counts that element's sites, in the structure's order.", "Our list of phases has no other structure of this formula, so none was compared."], "caution": "Some of these results are doubtful; see the notes after them.", "values": {"formation_energy_eV_per_atom": -1.387, "energy_above_hull_meV_per_atom": 76, "cohesive_energy_eV_per_atom": 4.96, "band_gap_eV": 0.0, "states_at_fermi_level_per_eV_per_atom": 0.61, "unenhanced_sommerfeld_coefficient_mJ_per_K2_per_mol_of_atoms": 1.43, "density_g_per_cm3": 5.71, "volume_Å3_per_atom": 25.12, "magnetic_order": "ferromagnetic", "kind_of_order_is_decided_in_this_method": true, "net_moment_μB_per_formula_unit": 0.8, "formation_energy_with_spin_orbit_eV_per_atom": -1.389, "band_gap_with_spin_orbit_eV": 0.0, "states_at_fermi_level_with_spin_orbit_per_eV_per_atom": 0.61, "dimensions_of_bonding": 3, "is_polar": false, "nearest_neighbours_Å": {"Y–O": 2.31, "Y–In": 3.1, "Y–Sn": 3.25}, "neighbours": {"Y1": "3 In (1 at 3.10 and 2 at 3.31 Å), 2 Sn at 3.30 Å and 1 O at 3.35 Å", "Y2": "1 O at 2.50 Å, 3 Sn (1 at 3.25 and 2 at 3.27 Å), 2 In at 3.28 Å and 4 Y at 3.64 Å", "Y3": "2 O at 2.31 Å (180° apart), 6 Y (4 at 3.23 and 2 at 3.64 Å), 2 In at 3.24 Å and 2 Sn at 3.27 Å", "In": "9 Y at 3.10 to 3.31 Å", "Sn": "9 Y (1 at 3.25, 6 at 3.27 and 2 at 3.30 Å)", "O": "6 Y (4 at 2.31, 1 at 2.50 and 1 at 3.35 Å) [OY₅ square pyramid]"}, "lowest_mixture_of_other_formulas": [{"formula": "Y5Sn3", "space_group": "P6_3/mcm", "share_of_atoms": 0.381, "formation_energy_eV_per_atom": -0.866, "structure_is_from": "the Materials Project"}, {"formula": "Y3In2", "space_group": "I4/mcm", "share_of_atoms": 0.238, "formation_energy_eV_per_atom": -0.592, "structure_is_by_analogy": true}, {"formula": "Y2O3", "space_group": "Ia-3", "share_of_atoms": 0.238, "formation_energy_eV_per_atom": -3.871, "structure_is_from": "the Materials Project"}, {"formula": "Y2In", "space_group": "P6_3/mmc", "share_of_atoms": 0.143, "formation_energy_eV_per_atom": -0.495, "structure_is_from": "the Materials Project"}], "energy_above_that_mixture_meV_per_atom": 76}, "structure": {"cell": {"a": 6.465, "b": 16.845, "c": 6.459}, "sites": [["Y", "4c", 0, 0.0705, 0.25], ["Y", "4c", 0, 0.4182, 0.25], ["Y", "8d", 0.25, 0.25, 0], ["In", "4c", 0, 0.8862, 0.25], ["Sn", "4c", 0, 0.611, 0.25], ["O", "4c", 0, 0.2696, 0.25]], "relaxed_in": "r²SCAN", "before_relaxation": {"source": "a calculated one from the Alexandria database", "space_group": "Cmcm", "cell": {"a": 6.497, "b": 16.884, "c": 6.487}, "sites": [["Y", "4c", 0, 0.0706, 0.25], ["Y", "4c", 0, 0.4181, 0.25], ["Y", "8d", 0.25, 0.25, 0], ["In", "4c", 0, 0.8869, 0.25], ["Sn", "4c", 0, 0.6103, 0.25], ["O", "4c", 0, 0.2704, 0.25]]}}, "notes_on_the_results": {"notes": ["DFT reaches this structure both by itself and after a learned potential has taken the relaxation's first steps. No distortion of lower symmetry was looked for, except any that an order of spins or orbitals brings, so the crystal may be unstable against one.", "The formation energy is relative to hcp Y (ferromagnetic in r²SCAN, unlike the real metal; the moments lower that metal by about 40 meV per Y atom), tetragonal In, grey Sn and O₂ molecules.", "DFT often gives a metal weak moments that the real one lacks, so this one's may not be real."]}, "run_times": {"relaxation_and_ground_state": ["The learned potential PET-MAD, first guess at the structure, which DFT may not use (14 atoms): 8 s on 4 vCPUs (AMD EPYC).", "r²SCAN single point, 3 runs (14 atoms): from 17 s (120 k-points, light settings) to 42 s (36 k-points, spin-polarised) on 4 vCPUs (Intel Xeon), summing to 1.7 min.", "r²SCAN single point, 11 runs: from 10 s (14 atoms, 120 k-points, spin-polarised, light settings) to 2.1 min (28 atoms, 64 k-points, spin-polarised, light settings) on 16 vCPUs (Intel Xeon), summing to 8.3 min.", "r²SCAN relaxation, 3 runs (14 atoms): from 17 s (120 k-points, 5 steps) to 47 s (120 k-points, spin-polarised, 7 steps) on 16 vCPUs (Intel Xeon), summing to 89 s.", "r²SCAN single point with band energies (14 atoms, 256 k-points, bands at 128 k-points, spin-polarised): 66 s on 16 vCPUs (Intel Xeon).", "r²SCAN single point with density of states (14 atoms, 75 k-points, 600-point k-mesh for the density of states, spin-polarised): 37 s on 16 vCPUs (Intel Xeon).", "r²SCAN+SOC single point with density of states (14 atoms, 75 k-points, 600-point k-mesh for the density of states): 94 s on 16 vCPUs (Intel Xeon).", "Together these used 3.6 vCPU-hours."]}}